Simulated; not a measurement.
{"formula": "MnRhSe4", "space_group": "P2/m", "property": "magnetic moments under pressure", "method": {"name": "r²SCAN+rVV10, from cells of slightly less and more volume with the shape and atoms relaxed, at 0 K", "program": "dft", "known_error": "In our tests of r²SCAN on three strongly magnetic metals, the net moment's fall with pressure was within 12% of the measured one in two of them, but three times too small in YFe₂, and in 29 crystals whose d ln m/d ln V was 1 or more, another meta-GGA found no magnetic order in half, and typically differed by a factor of two in the rest."}, "notes": ["Its molecules, chains or layers are only weakly bound to one another, so the modulus, and any slope per GPa, is rough.", "The remaining notes are on the crystal's structure and ground state.", "Without a U, r²SCAN+rVV10 can turn an insulating sulfide or selenide with moments into a metal, as r²SCAN did GaV₄S₈ in our tests, though most such metals had no gap in HSE06 either.", "r²SCAN+rVV10 can give a metal moments that are too large, or that the real one lacks, and can choose the wrong order."], "structure": {"cell": {"a": 5.287, "b": 3.647, "c": 6.198, "beta": 90.08}, "sites": [["Mn", "1a", 0, 0, 0], ["Rh", "1f", 0, 0.5, 0.5], ["Se", "2m", 0.2552, 0, 0.6623], ["Se", "2n", 0.2531, 0.5, 0.1631]], "relaxed_in": "r²SCAN+rVV10", "starting_structure": "a calculated one from the Alexandria database"}, "values": {"log_moment_slope_with_log_volume": 0.53, "hydrostatic_bulk_modulus_GPa": 50.3}, "ground_state": {"method": "r²SCAN+rVV10", "program": "dft", "energy_above_hull_meV_per_atom": 52, "magnetic_order": "antiferromagnetic"}, "notes_on_the_results": {"notes": ["With 2% less and more volume (steps of 0.02 in ln V), and the shape and atoms relaxed, in the same magnetic order, the pressure changes by +1.10 and −0.92 GPa, which is a bulk modulus of 50.3 GPa. Each 1% of volume changes a by 0.69%, b by 0.19% and c by 0.12%, and the angles too.", "The integral of the spin density's size, which is 0.69 μB per atom, changes by −1.06% when squeezed and by +1.06% when stretched, so d ln m/d ln V is 0.53."]}, "run_times": {"this_property": ["r²SCAN+rVV10 relaxation in a fixed cell, 9 runs (12 atoms, 360 k-points, spin-polarised): from 34 s (1 step) to 2.1 min (4 steps) on 16 vCPUs, summing to 9.4 min."]}}